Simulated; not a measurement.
{"formula": "KOs2O6", "space_group": "Fd-3m", "property": "relaxed structure and ground state", "method": {"name": "optB86b-vdW", "program": "VASP 6.6.1", "in_general": "The crystal is relaxed with density functional theory in VASP, a plane-wave PAW code, using optB86b-vdW, a nonlocal van der Waals functional, with spin. DFT starts from a learned potential's guess (PET-MAD or PET-OMat) where that lies near the starting structure, and from the starting structure too where the guess goes far. A few collinear magnetic orders are tried wherever a moment survives, and the relaxation keeps the starting symmetry unless such an order lowers it. All this is at 0 K, for perfectly ordered crystals, without zero-point energy, spin–orbit coupling or a Hubbard U. VASP gives the energies, forces and stresses, and our own optimiser moves the atoms and the cell, with the stress corrected for the finite cutoff."}, "values": {"volume_Å3_per_atom": 14.45, "density_g_per_cm3": 6.58, "formation_energy_eV_per_atom": -1.326, "band_gap_eV": 0.0, "magnetic_order": "none"}, "structure": {"origin_choice": 2, "cell": {"a": 10.133}, "sites": [["K", "8a", 0.125, 0.125, 0.125], ["Os", "16d", 0.5, 0.5, 0.5], ["O", "48f", 0.4337, 0.125, 0.125]], "relaxed_in": "optB86b-vdW", "starting_structure": "a measured one from the Crystallography Open Database", "before_relaxation": {"space_group": "Fd-3m", "origin_choice": 2, "cell": {"a": 10.086}, "sites": [["K", "8a", 0.125, 0.125, 0.125], ["Os", "16d", 0.5, 0.5, 0.5], ["O", "48f", 0.436, 0.125, 0.125]]}}, "measured": ["Measured at an unlisted temperature: a = 10.086 Å (Journal of Solid State Chemistry 179, 336, 2006; COD 1529026). The relaxed volume is 1.4% larger. In the measured cell, the relaxed fractional coordinates put every atom within 0.03 Å of its measured place."], "notes_on_the_results": {"notes": ["Relaxed KOs₂O₆: space group Fd-3m, 18 atoms in the primitive cell, 14.45 Å³ per atom, 6.58 g/cm³", "Neighbours: K has 18 O (6 at 3.13 and 12 at 3.63 Å). Os has 6 O at 1.91 Å [OsO₆ octahedron]. O has 2 Os at 1.91 Å (139° apart) and 3 K (1 at 3.13 and 2 at 3.63 Å). The shortest Os–Os distance is 3.58 Å.", "Formation energy: −1.326 eV per atom, from bcc K (space group Im-3m), hcp Os (space group P6_3/mmc) and O₂ molecules.", "Magnetism: no moments. No lower state came from starting with parallel or opposed spins.", "Band gap (optB86b-vdW): none, so it is a metal. The density of states at the Fermi level, averaged over about 0.1 eV, is 0.32 per eV per atom."]}, "run_times": {"this_calculation": ["VASP, optB86b-vdW single point, 7 runs: from 30 s (18 atoms, 4×4×4 k-mesh, light settings) to 3.9 min (36 atoms, 32 k-points, spin-polarised, light settings) on 32 vCPUs, summing to 13 min.", "The learned potential PET-OMat, finite-difference Hessian to precondition DFT's relaxation (18 atoms): 11 s on 4 vCPUs (AMD EPYC).", "VASP, optB86b-vdW relaxation (18 atoms, 5×5×5 k-mesh, 3 steps): 2.9 min on 32 vCPUs (AMD EPYC).", "VASP, optB86b-vdW single point with band energies (18 atoms, 6×6×6 k-mesh, bands at 32 k-points): 2.2 min on 32 vCPUs (AMD EPYC).", "Together these used 9.9 vCPU-hours."]}}